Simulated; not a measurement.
{"formula": "ZrAl8C7", "space_group": "R-3m", "property": "effective masses", "method": {"name": "HSE06 with spin–orbit coupling and without phonons, as the bare bands' conductivity masses, averaged over each edge's carriers at 300 K", "program": "dft"}, "notes": ["Coordinates of k are in the reciprocal axes of the conventional cell."], "caution": "Some of these results are doubtful; see the notes after them.", "structure": {"cell": {"a": 3.343, "c": 57.824}, "sites": [["Zr", "3a", 0, 0, 0], ["Al", "6c", 0, 0, 0.1839], ["Al", "6c", 0, 0, 0.2544], ["Al", "6c", 0, 0, 0.3733], ["Al", "6c", 0, 0, 0.4438], ["C", "3b", 0, 0, 0.5], ["C", "6c", 0, 0, 0.217], ["C", "6c", 0, 0, 0.3095], ["C", "6c", 0, 0, 0.4066]], "relaxed_in": "r²SCAN", "starting_structure": "a calculated one from the Materials Cloud three-dimensional crystals database, as copied in the data set Massive Atomic Diversity"}, "values": {"electron_mass_mₑ": 0.42, "electron_mass_in_the_lightest_direction_mₑ": 0.29, "electron_mass_in_the_heaviest_direction_mₑ": 3.7, "electron_density_of_states_mass_mₑ": 1.3, "effective_density_of_conduction_states_at_300_K_per_cm3": 3.9e+19, "hole_mass_mₑ": 1.7, "hole_mass_in_the_lightest_direction_mₑ": 1.3, "hole_mass_in_the_heaviest_direction_mₑ": 4.7, "hole_density_of_states_mass_mₑ": 2.7, "effective_density_of_valence_states_at_300_K_per_cm3": 1.1e+20}, "ground_state": {"method": "r²SCAN", "program": "dft", "energy_above_hull_meV_per_atom": 11, "magnetic_order": "none"}, "notes_on_the_results": {"notes": ["Electrons at 300 K, from the DFT code's levels in HSE06, with spin–orbit coupling. The sums are on a k-mesh of 49,152 points, which is filled where there are carriers. HSE06's levels were found at 467 distinct points, and give a gap of 0.30 eV. The electrons lie in three valleys at the zone-boundary point k = (0, 0.5, 1).", "Over all their valleys, the conductivity mass is 0.29 mₑ in the ab plane and 3.70 along c, with a harmonic mean of 0.42. The density-of-states mass is 1.34 mₑ, and so the complexity factor is 5.8, which is that mass over the conductivity mass's harmonic mean in all three directions, both unrounded, to the power 3/2. Among the calculated states within 0.1 eV of the edge, the next band lies at least 1.92 eV higher at the same wavevector.", "Holes at 300 K, from the DFT code's levels in HSE06, with spin–orbit coupling. The sums are on a k-mesh of 52,488 points, which is filled where there are carriers. HSE06's levels were found at 807 distinct points, and give a gap of 0.30 eV. The holes lie in one valley at Γ.", "Over all their valleys, the conductivity mass is 1.33 mₑ in the ab plane and 4.67 along c, with a harmonic mean of 1.75. The density-of-states mass is 2.73 mₑ, and so the complexity factor is 2.0, which is that mass over the conductivity mass's harmonic mean in all three directions, both unrounded, to the power 3/2. Somewhere among the calculated states within 0.1 eV of the edge, the band meets the next.", "The remaining notes are on the crystal's structure and ground state.", "The ground state's bands, in r²SCAN, touch or overlap only slightly, and that functional can close a real gap."], "on_the_method": {"known_error": "We have no test on so narrow a gap, and in our tests on 15 crystals without moments and with gaps over 1 eV, HSE06's electron masses were typically 10% from the measured ones, while holes' are less sure."}}, "run_times": {"this_property": ["HSE06 single point (16 atoms, 100 k-points): 9.4 min on 16 vCPUs (AMD EPYC).", "r²SCAN single point with band energies, 2 runs (16 atoms, 49 k-points, bands at 99 k-points): 4 to 10 s each on 16 vCPUs.", "HSE06+SOC single point with band energies, 54 runs (16 atoms, 49 k-points): from 2.8 min (bands at 7 k-points) to 35 min (bands at 27 k-points) on 16 vCPUs, summing to 13 h.", "Together these used 206 vCPU-hours."]}}